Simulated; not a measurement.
{"formula": "MoSe2", "space_group": "R3m", "property": "Pockels effect", "method": {"name": "r²SCAN perturbation theory for χ⁽²⁾, the Raman tensors and the Born charges, and r²SCAN+rVV10 finite displacements for the vibrations at Γ, in a clamped cell at 0 K and at low optical frequency", "program": "The DFT code, with our own scripts for combining those by Veithen, Gonze and Ghosez's formula", "known_error": "In our tests on three crystals whose gaps in r²SCAN are under 1.5 eV, CdSe's r was 0.9 times the measured one, GaAs's 1.4 times, and CuCl's had the wrong sign."}, "notes": ["r is in Voigt's notation, with x along a and z along c. Symmetry gives the entries that aren't listed, and all change sign in the inverted crystal.", "Each largest value is over all polarisations of the light and directions of the field. The field's sense, which isn't given, is the one that makes r positive, and its parts' signs follow that.", "A field E changes the refractive index n by −n³rE/2."], "caution": "The crystal's structure or ground state is in some doubt; see the notes after the results.", "values": {"largest_r_pm_per_V": 1.7, "largest_n3r_pm_per_V": 30.6, "largest_n3r_over_the_permittivity_along_the_field_pm_per_V": 4.42, "of_the_largest_r": {"light_polarised": "along c", "field": "along c", "electrons_part_pm_per_V": 1.63, "ions_part_pm_per_V": 0.08, "clamped_permittivity_along_the_field": 6.94, "vibrations_that_give_most": [{"frequency_cm-1": 248, "part_pm_per_V": 0.05, "kinetic_energy": "100% on Se"}, {"frequency_cm-1": 352, "part_pm_per_V": 0.02, "kinetic_energy": "62% on Mo and 38% on Se"}]}, "r_pm_per_V": {"r33": 1.7, "r51": 0.14, "r22": 0.08, "r13": 0.06}, "electrons_parts_pm_per_V": {"r33": 1.63, "r51": 0.13, "r22": -0.03, "r13": 0.05}, "ions_parts_pm_per_V": {"r33": 0.08, "r51": 0.01, "r22": 0.11, "r13": 0.01}, "refractive_indices_for_light_polarised": {"across c": 4.009, "along c": 2.621}}, "measured": ["Measured on MoSe2 (2H, P63/mmc): refractive index 4.22 (single crystal, in the basal plane, 77 K, long-wavelength limit, n-type).", "Measured on MoSe2 (P63/mmc): refractive index 4.22.", "Measured on MoSe2 (2H, P63/mmc): refractive index 4.8 (at 630 nm, Kramers-Kronig reflectivity).", "Measured on MoSe2 (layered, uniaxial, P63/mmc): refractive index 4.21 (at 1550 nm, in the basal plane, spectroscopic ellipsometry).", "Measured on MoSe2 (2H, P63/mmc): refractive index 4.93 (at 590 nm, Kramers-Kronig reflectivity)."], "structure": {"cell": {"a": 3.308, "c": 19.604}, "sites": [["Mo", "3a", 0, 0, 0], ["Se", "3a", 0, 0, 0.2489], ["Se", "3a", 0, 0, 0.4178]], "relaxed_in": "r²SCAN+rVV10", "starting_structure": "a calculated one from the Open Quantum Materials Database"}, "ground_state": {"method": "r²SCAN+rVV10", "program": "dft", "energy_above_hull_meV_per_atom": 0, "magnetic_order": "none"}, "notes_on_the_results": {"notes": ["The electrons' response keeps r²SCAN's own gap, which is about 1.2 eV on its k-mesh, though a mesh can miss the band edges. The cell is clamped, as above its acoustic resonances, so the part that a piezoelectric strain adds is left out.", "The product n³r is largest for about the same light and field as r.", "The ratio of n³r to the clamped permittivity along the field is largest for about the same light and field as r.", "The remaining notes are on the crystal's structure and ground state.", "At its size, the gap in r²SCAN+rVV10 is typically 20 to 40% too narrow, by our tests, and can be under half the real one."]}, "run_times": {"this_property": ["r²SCAN DFPT Raman tensors and χ⁽²⁾ with their ground state (3 atoms, 7×7×7 k-mesh, 12×12×12 k-mesh for the field's response in a reduced basis): 12 min on 16 vCPUs (Intel Xeon).", "r²SCAN+rVV10 finite-difference Γ-point phonons with their ground state (3 atoms, 256 k-points): 60 s on 4 vCPUs (AMD EPYC).", "r²SCAN DFPT permittivity and Born charges with their ground state (3 atoms, 256 k-points, 256-point k-mesh for the field's response in a reduced basis): 84 s on 4 vCPUs (AMD EPYC).", "Together these used 3.5 vCPU-hours."]}}